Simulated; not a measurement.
{"formula": "Rb2SrZn2S4", "space_group": "C2/m", "property": "spin–orbit splittings at the band edges", "method": {"name": "r²SCAN with spin–orbit coupling", "program": "dft", "known_error": "In our tests on 11 semiconductors with no atom heavier than tellurium, r²SCAN's split-off energies were typically 5% under the measured ones (in Carrier and Wei, arXiv:cond-mat/0403409), while its gaps are usually too narrow, and its spin splittings have had only one test against measurement (Sakano et al., arXiv:1205.3005)."}, "notes": ["The bands, and so the gap, were made self-consistent with spin–orbit coupling, with no atom moved.", "The crystal has an inversion, which with time reversal keeps every level twofold, so no band's spins are split.", "Coordinates of k are in the reciprocal axes of the conventional cell.", "The remaining notes are on the crystal's structure and ground state.", "The gap in r²SCAN+rVV10 is typically 20 to 30% too narrow, by our tests."], "structure": {"cell": {"a": 15.666, "b": 4.047, "c": 7.878, "beta": 110.77}, "sites": [["Rb", "4i", 0.1268, 0, 0.5431], ["Sr", "2a", 0, 0, 0], ["Zn", "4i", 0.3274, 0, 0.0293], ["S", "4i", 0.2086, 0, 0.1576], ["S", "4i", 0.4705, 0, 0.2397]], "relaxed_in": "r²SCAN+rVV10", "starting_structure": "a calculated one from the Alexandria database"}, "values": {"r²SCAN_gap_without_the_coupling_eV": 2.71, "r²SCAN_gap_with_the_coupling_eV": 2.71, "valence_top_at": "zone-boundary point k = (1, 0, −0.5)", "conduction_bottom_at": "Γ", "valence_spin_splitting_meV": 0, "valence_spin_splitting_coefficient_α_eV_Å": 0, "conduction_spin_splitting_meV": 0, "conduction_spin_splitting_coefficient_α_eV_Å": 0}, "ground_state": {"method": "r²SCAN+rVV10", "program": "dft", "energy_above_hull_meV_per_atom": 22, "magnetic_order": "none"}, "notes_on_the_results": {"notes": ["Without the coupling, neither edge is a threefold level that lies clear of the other bands, so no split-off energy is given."]}, "run_times": {"this_property": ["r²SCAN single point, 2 runs (9 atoms): 10 s (48 k-points) and 14 s (200 k-points) on 4 vCPUs (Intel Xeon).", "r²SCAN single point with band energies, 2 runs (9 atoms, 48 k-points): 15 s (bands at 21 k-points) and 17 s (bands at 92 k-points) on 4 vCPUs (Intel Xeon).", "r²SCAN+SOC single point with band energies (9 atoms, 48 k-points, with a search for the band edges over many further k-points): 16 s on 16 vCPUs (Intel Xeon).", "Together these used 8.0 vCPU-minutes."]}}